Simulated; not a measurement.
{"formula": "Ti2CrAu", "space_group": "P4/mmm", "property": "Bader charges", "method": {"name": "r²SCAN, with Bader's analysis of the density", "program": "our DFT code", "known_error": "In our tests on over 100 crystals, our DFT code's and VASP's mean charges of an element differed by 0.01 e in the median, and by about 0.3 e at most, in perchlorates, where our DFT code's match a calculation with all the electrons."}, "notes": ["A Bader charge is not an oxidation state: in a salt it's usually smaller, and in an alloy it also counts how the atoms share the space.", "Our own script averages the atoms' charges, and gives any maximum of the density on a bond between two like atoms of a non-metal or metalloid to those atoms.", "Electrons between the atoms, as in an electride, count as an atom's unless the density has a maximum there.", "The values leave out spin–orbit coupling.", "The remaining notes are on the crystal's structure and ground state.", "r²SCAN puts the magnetic metals Cr, Fe and Co too low in energy beside many of their compounds, so one that has been made can seem unstable, most of all where that element is among its competing phases.", "r²SCAN can give a metal moments that are too large, or that the real one lacks, and can choose the wrong order."], "structure": {"cell": {"a": 3.128, "c": 6.293}, "sites": [["Ti", "2g", 0, 0, 0.2238], ["Cr", "1c", 0.5, 0.5, 0], ["Au", "1d", 0.5, 0.5, 0.5]], "relaxed_in": "r²SCAN", "starting_structure": "a calculated one from the Alexandria database"}, "values": {"mean_charges_e": {"Ti": 1.14, "Cr": -0.85, "Au": -1.44}, "mean_basin_volumes_Å3": {"Ti": 10.9, "Cr": 16.7, "Au": 23.1}}, "ground_state": {"method": "r²SCAN", "program": "our DFT code", "energy_above_hull_meV_per_atom": 91, "magnetic_order": "ferrimagnetic"}, "run_times": {"this_property": ["Our DFT code, r²SCAN single point with Bader charges (4 atoms, 3,388 k-points, spin-polarised): 1.8 min on 4 vCPUs (AMD EPYC)."]}}